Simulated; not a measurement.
{"formula": "CsTmS2", "space_group": "P6_3/mmc", "property": "electric field gradients and quadrupole couplings", "method": {"name": "r²SCAN+rVV10", "program": "our DFT code", "known_error": "In our tests on 74 crystals, 83 quadrupole couplings of various elements lay typically 10% from the measured ones, and within 25% four times in five, though small ones can be far off."}, "notes": ["The gradients are for atoms at rest. Vzz is the tensor's principal value of largest size. A coupling is the size of eQVzz/h, for the isotope's tabulated quadrupole moment Q (Stone, IAEA, INDC(NDS)-0833, 2021).", "Any hyperfine field from the 4f moments of Tm is left out.", "The remaining notes are on the crystal's structure and ground state.", "Tm is calculated as trivalent, with its 4f electrons held in the core, so their moment and levels are left out. Its PAW file is pslibrary's, regenerated with an added f projector that was set by agreement with VASP.", "Tm's empty 4f level may really lie below the conduction band, and narrow the gap.", "The gap in r²SCAN+rVV10 is usually too narrow, unless a real 4f level lies inside it."], "values": {"sites": {"Cs": {"Vzz_1e21_V_per_m2": -19.4, "asymmetry": 0.0, "isotope": "133Cs", "quadrupole_coupling_size_MHz": 1.61, "highest_NQR_line_MHz": 0.346}, "Tm": {"Vzz_1e21_V_per_m2": null}, "S": {"Vzz_1e21_V_per_m2": -0.32, "asymmetry": 0.0, "Vzz_axis": "along c", "isotope": "33S", "quadrupole_coupling_size_MHz": 0.543, "highest_NQR_line_MHz": 0.271}}}, "structure": {"cell": {"a": 3.995, "c": 15.97}, "sites": [["Cs", "2c", "1/3", "2/3", 0.25], ["Tm", "2a", 0, 0, 0], ["S", "4f", "1/3", "2/3", 0.5905]], "relaxed_in": "r²SCAN+rVV10", "starting_structure": "a calculated one from the Materials Project"}, "ground_state": {"method": "r²SCAN+rVV10", "program": "our DFT code", "energy_above_hull_meV_per_atom": 0, "magnetic_order_without_4f_moments": "none"}, "notes_on_the_results": {"notes": ["In 10²¹ V/m², Vzz comes out as +4.87 (asymmetry 0.00) at Tm. That isn't given as a value, since the 4f electrons are frozen as a round shell, which leaves out their own gradient.", "By Löwdin's projections, S's p orbital along the axis of Vzz holds 1.58 electrons, and the two across it 1.60 each on average. These counts move charge from anions to cations, so they compare only between sites with like neighbours, and to about 0.03 electron. In our tests an imbalance of under 0.2 electron followed the gradient poorly."]}, "run_times": {"this_property": ["Our DFT code, r²SCAN+rVV10 single point with electric field gradients (8 atoms, 300 k-points): 14 s on 4 vCPUs (AMD EPYC).", "Our DFT code, r²SCAN+rVV10 single point (8 atoms, 300 k-points): 18 s on 4 vCPUs (AMD EPYC).", "Together these used 2.1 vCPU-minutes."]}}